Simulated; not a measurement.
{"material": "amorphous SiO₂/largely crystalline HfO₂ with an oxide layer of 50% Mg and 50% U", "family": "dipole layers between amorphous silica and largely crystalline hafnia", "design": {"dopant": "U", "codopant": "Mg", "share": 50}, "added_cations_1e14_per_cm2": {"Mg": 3.63, "U": 3.63}, "method": "Learned potentials made this structure. NEP89 quenched the two films, and PET-MAD relaxed them, and then, with every mass set to 25 u, melted the middle of the stack at 5000 K, held it at 3200 K for 4.5 ps, cooled it to 1400 K in 9 ps and then to 100 K, and relaxed it. r²SCAN at 500 eV (PAW, Γ point, dipole correction) then relaxed it for up to 12 steps, towards 0.12 eV/Å. Atoms tagged 0 stayed where the potentials put them, and those tagged 2 moved as one body. The undoped stacks' and crystalline oxides' values were calculated beforehand in the DFT code, with the same PAW files. A threshold shift is the vacuum step of a blank, which is the same stack with a layer of HfO₂, less this stack's.", "check_against_measurements": "This method missed its check: for six elements, differences between mean shifts were 0.32 V off, where 0.25 was allowed and predicting no change gives 0.44. That supports a large change's direction, and not its size. The other quantities are unchecked. No measured shift was compared for U.", "limits": "There is no silicon channel, gate metal or fixed charge, and the layer was put at the interface by hand. The potentials have no explicit long-range electrostatics. PET-MAD's energies favour large dipoles more than r²SCAN's do, so it probably exaggerates differences between layers. The slab's free faces can set its gap. The melt's height is fixed by an assumed volume for each oxide, which the added thickness mostly repeats.", "note": "This is one small glass. Its step scatters from glass to glass by 0.6 to 1.2 V, depending on the layer, so only the mean of many is a prediction. A state's shares are as the DFT code divides it among the atoms, and another division would give other shares.", "zero_of_the_shifts": "The blank only adds HfO₂ to HfO₂, which should shift nothing, yet its vacuum step lies 0.26 ± 0.05 V from that of the stack with no layer, for an unknown cause. So the zero of these shifts is unsure by about that much, and those from the blank were mostly more negative than the measured ones.", "threshold_shift_of_all_cells_V": {"mean": -0.366, "standard_error": 0.068, "cells": 126, "mean_from_the_stack_with_no_layer": -0.092}, "r2SCAN": {"vacuum_step_hafnia_less_silica_eV": 0.025, "slab_gap_eV": 1.443, "highest_filled_state_shares": {"O": 0.94, "Si": 0.04, "Hf": 0.0, "Mg": 0.01, "U": 0.0}, "lowest_empty_state_shares": {"O": 0.09, "Si": 0.0, "Hf": 0.0, "Mg": 0.0, "U": 0.9}, "threshold_shift_V": -0.479, "largest_force_left_eV_per_angstrom": 0.099, "dopants": {"Mg": {"effective_coordination_number": 3.66, "oxygen_bond_angstrom": 1.983, "share_of_its_oxygens_on_Si": 0.71, "share_of_its_oxygens_on_Hf": 0.36}, "U": {"effective_coordination_number": 4.02, "oxygen_bond_angstrom": 1.967, "share_of_its_oxygens_on_Si": 0.13, "share_of_its_oxygens_on_Hf": 0.53}}, "Si_O_Si_bridges": 41, "oxygens_on_one_Si": 14, "O_O_bonds": 0}, "structure_from_the_learned_potentials": {"cell_angstrom": [10.5, 10.5, 30.0], "elements": "O O Si Si Si O O O Si O O Si O O Si O Si O Si Si O O O O O Si O Si O O O O Si O Si Si O O Si O O O O Si O O O O O O Si O O Si O O O O O O Si O Si O Si Si O O O Si Si O O O O O O O Hf O O Hf O Hf O Hf Hf O Hf O Hf Hf O O Hf O O O Hf O O O O O O Hf O O Hf O O Hf O O Hf O Hf O Hf O Hf Hf Hf O Hf O Hf O O O Hf O O O O O O O O O Hf O O Hf Mg O U Mg O O U U Mg O O O O O O O O U O Mg O O O O", "tags": "111000111001100110111010000111100000001000100111101011110011111010111000221111211121221112211211222122211221112111112111122122111212121122111112111111111111111111111111", "positions_angstrom": [[5.751, 9.174, 10.836], [0.118, 0.792, 10.137], [10.494, 4.692, 10.641], [5.177, 0.056, 7.123], [10.236, 8.836, 7.509], [8.065, 0.122, 8.822], [6.501, 6.5, 15.689], [2.802, 9.733, 12.872], [6.141, 1.544, 12.607], [1.141, 4.42, 7.903], [4.697, 5.555, 5.942], [2.109, 3.511, 12.696], [2.186, 5.094, 17.105], [2.021, 5.082, 5.538], [1.091, 3.98, 6.336], [2.25, 8.466, 10.647], [8.194, 6.775, 18.179], [6.965, 6.523, 7.086], [9.311, 10.384, 9.915], [4.842, 5.248, 9.637], [0.934, 5.861, 9.833], [5.476, 10.496, 8.686], [8.16, 6.935, 9.462], [4.266, 1.364, 6.724], [8.49, 2.088, 7.093], [3.159, 6.142, 6.068], [2.283, 10.496, 5.752], [5.282, 0.092, 10.266], [0.93, 4.194, 11.877], [2.749, 1.543, 14.977], [5.014, 6.866, 9.729], [9.384, 10.019, 6.713], [2.674, 8.983, 6.266], [4.204, 9.258, 6.844], [2.622, 1.268, 6.736], [8.585, 3.684, 6.75], [8.774, 4.814, 7.93], [2.877, 6.382, 7.655], [3.262, 0.698, 12.309], [6.706, 0.15, 6.517], [2.934, 7.616, 5.384], [1.292, 8.655, 7.098], [9.338, 7.697, 11.884], [8.154, 0.487, 7.244], [1.854, 2.555, 6.158], [8.665, 10.034, 11.342], [3.285, 4.766, 9.54], [7.303, 0.956, 13.478], [5.578, 4.701, 10.949], [9.471, 7.399, 7.316], [5.105, 4.335, 12.471], [7.084, 4.106, 6.159], [9.107, 5.296, 11.238], [9.142, 9.122, 12.646], [6.158, 1.227, 11.006], [8.166, 9.041, 13.923], [10.009, 3.853, 5.903], [5.543, 4.683, 8.306], [4.305, 7.542, 12.161], [3.563, 3.927, 12.154], [8.367, 6.707, 11.073], [6.873, 6.948, 11.678], [2.819, 8.22, 12.087], [2.164, 1.002, 8.296], [5.522, 7.607, 11.091], [2.068, 5.464, 8.719], [3.785, 7.033, 15.798], [3.695, 0.441, 10.72], [5.106, 5.298, 13.728], [8.352, 6.4, 7.948], [6.032, 5.204, 6.832], [10.206, 9.215, 9.09], [9.322, 3.281, 22.971], [1.816, 10.142, 22.352], [10.127, 1.811, 21.208], [9.76, 6.953, 18.585], [7.612, 2.906, 17.688], [7.648, 0.638, 20.643], [3.259, 8.542, 22.801], [4.505, 6.792, 18.895], [7.521, 4.042, 20.95], [7.62, 10.493, 15.179], [9.901, 8.626, 24.616], [5.706, 3.473, 21.586], [1.847, 1.547, 24.277], [3.028, 1.505, 22.614], [1.271, 8.716, 14.548], [4.933, 5.616, 21.694], [3.505, 1.842, 19.296], [4.076, 3.324, 22.767], [8.633, 1.363, 22.766], [0.683, 0.182, 20.552], [8.906, 8.447, 20.595], [6.757, 4.698, 23.512], [5.941, 10.499, 21.728], [8.281, 5.398, 17.319], [9.713, 6.976, 22.73], [7.159, 7.688, 24.542], [5.884, 6.562, 23.591], [1.807, 6.783, 18.921], [9.827, 10.117, 22.476], [1.452, 3.498, 22.478], [1.928, 8.593, 24.431], [6.636, 1.996, 22.549], [9.327, 0.832, 15.647], [0.573, 6.868, 24.191], [1.67, 6.757, 22.492], [1.073, 8.712, 20.288], [5.714, 7.212, 20.588], [2.335, 4.929, 20.732], [1.839, 4.973, 24.5], [3.226, 5.113, 18.972], [3.722, 1.618, 17.35], [5.836, 1.416, 15.682], [7.993, 9.798, 19.262], [2.076, 1.776, 20.828], [8.666, 5.185, 22.732], [7.3, 6.231, 19.449], [0.732, 3.466, 20.504], [2.003, 4.168, 14.177], [8.195, 4.183, 19.1], [2.97, 5.118, 22.792], [0.459, 3.33, 24.172], [6.152, 9.151, 20.057], [8.329, 8.485, 23.137], [9.843, 1.365, 24.459], [2.854, 8.5, 19.114], [9.929, 5.114, 20.856], [4.661, 0.94, 13.127], [7.326, 10.278, 23.135], [10.428, 7.156, 20.551], [9.863, 5.156, 24.512], [0.077, 9.557, 13.238], [5.343, 8.333, 22.354], [7.328, 6.855, 22.074], [2.43, 10.498, 19.216], [3.889, 6.709, 23.852], [4.254, 10.466, 23.039], [9.892, 3.221, 18.916], [9.906, 0.254, 18.901], [9.259, 1.594, 17.454], [3.599, 8.144, 20.84], [0.479, 7.611, 15.825], [0.635, 10.215, 24.065], [3.308, 5.867, 14.255], [7.466, 8.126, 17.711], [6.485, 4.241, 16.028], [1.648, 10.007, 9.687], [2.121, 3.252, 18.817], [4.091, 3.747, 15.752], [2.33, 3.191, 16.196], [5.372, 7.62, 16.743], [0.858, 2.236, 9.166], [2.118, 7.341, 13.302], [7.694, 0.218, 17.479], [4.61, 3.647, 19.702], [5.795, 9.335, 15.458], [10.146, 3.452, 9.759], [7.73, 3.746, 14.886], [2.722, 9.634, 15.666], [2.144, 1.863, 12.411], [4.255, 0.332, 15.69], [0.577, 2.575, 16.587], [0.736, 6.457, 17.287], [4.692, 1.415, 20.91], [5.504, 4.853, 17.438], [4.317, 9.088, 17.659], [6.063, 3.108, 12.852]]}, "structure_after_r2SCAN": {"cell_angstrom": [10.5, 10.5, 30.0], "elements": "O O Si Si Si O O O Si O O Si O O Si O Si O Si Si O O O O O Si O Si O O O O Si O Si Si O O Si O O O O Si O O O O O O Si O O Si O O O O O O Si O Si O Si Si O O O Si Si O O O O O O O Hf O O Hf O Hf O Hf Hf O Hf O Hf Hf O O Hf O O O Hf O O O O O O Hf O O Hf O O Hf O O Hf O Hf O Hf O Hf Hf Hf O Hf O Hf O O O Hf O O O O O O O O O Hf O O Hf Mg O U Mg O O U U Mg O O O O O O O O U O Mg O O O O", "tags": "111000111001100110111010000111100000001000100111101011110011111010111000221111211121221112211211222122211221112111112111122122111212121122111112111111111111111111111111", "positions_angstrom": [[5.765, 9.175, 10.842], [0.122, 0.781, 10.149], [10.508, 4.679, 10.619], [5.177, 0.056, 7.123], [10.236, 8.836, 7.509], [8.065, 0.122, 8.822], [6.451, 6.523, 15.61], [2.863, 9.678, 12.873], [6.14, 1.555, 12.582], [1.141, 4.42, 7.903], [4.697, 5.555, 5.942], [2.121, 3.408, 12.66], [2.131, 5.128, 17.009], [2.021, 5.082, 5.538], [1.091, 3.98, 6.336], [2.264, 8.438, 10.642], [8.158, 6.84, 18.13], [6.965, 6.523, 7.086], [9.31, 10.383, 9.917], [4.844, 5.27, 9.63], [0.922, 5.87, 9.816], [5.476, 10.496, 8.686], [8.189, 6.918, 9.47], [4.266, 1.364, 6.724], [8.49, 2.088, 7.093], [3.159, 6.142, 6.068], [2.283, 10.496, 5.752], [5.28, 0.083, 10.262], [1.016, 4.142, 11.784], [2.724, 1.531, 14.969], [5.057, 6.884, 9.69], [9.384, 10.019, 6.713], [2.674, 8.983, 6.266], [4.204, 9.258, 6.844], [2.622, 1.268, 6.736], [8.585, 3.684, 6.75], [8.774, 4.814, 7.93], [2.877, 6.382, 7.655], [3.26, 0.656, 12.297], [6.706, 0.15, 6.517], [2.934, 7.616, 5.384], [1.292, 8.655, 7.098], [9.359, 7.7, 11.899], [8.154, 0.487, 7.244], [1.854, 2.555, 6.158], [8.662, 10.018, 11.337], [3.285, 4.791, 9.554], [7.282, 0.917, 13.439], [5.545, 4.737, 10.964], [9.471, 7.399, 7.316], [5.087, 4.281, 12.461], [7.084, 4.106, 6.159], [9.15, 5.293, 11.267], [9.157, 9.131, 12.651], [6.138, 1.242, 10.98], [8.205, 9.058, 13.947], [10.009, 3.853, 5.903], [5.543, 4.683, 8.306], [4.327, 7.495, 12.125], [3.612, 3.693, 12.122], [8.402, 6.701, 11.082], [6.902, 6.945, 11.672], [2.846, 8.172, 12.076], [2.164, 1.002, 8.296], [5.555, 7.6, 11.074], [2.068, 5.464, 8.719], [3.771, 7.018, 15.802], [3.689, 0.409, 10.71], [5.009, 5.232, 13.726], [8.352, 6.4, 7.948], [6.032, 5.204, 6.832], [10.206, 9.215, 9.09], [9.291, 3.348, 22.936], [1.785, 10.209, 22.318], [10.128, 1.873, 21.174], [9.721, 6.967, 18.561], [7.519, 3.013, 17.727], [7.64, 0.709, 20.627], [3.227, 8.609, 22.766], [4.451, 6.89, 18.877], [7.486, 4.13, 20.921], [7.591, 10.52, 15.168], [9.869, 8.693, 24.581], [5.675, 3.543, 21.564], [1.816, 1.614, 24.243], [2.996, 1.573, 22.58], [1.277, 8.696, 14.513], [4.902, 5.694, 21.669], [3.503, 1.9, 19.276], [4.045, 3.391, 22.732], [8.602, 1.43, 22.732], [0.666, 0.238, 20.509], [8.887, 8.515, 20.549], [6.726, 4.765, 23.477], [5.908, 10.568, 21.713], [8.21, 5.462, 17.269], [9.682, 7.043, 22.695], [7.128, 7.756, 24.508], [5.853, 6.629, 23.556], [1.788, 6.828, 18.856], [9.796, 10.184, 22.441], [1.42, 3.565, 22.443], [1.896, 8.661, 24.396], [6.606, 2.064, 22.52], [9.24, 0.943, 15.624], [0.542, 6.935, 24.156], [1.639, 6.825, 22.458], [1.041, 8.762, 20.224], [5.68, 7.29, 20.566], [2.311, 4.99, 20.672], [1.808, 5.04, 24.466], [3.206, 5.179, 18.914], [3.715, 1.593, 17.321], [5.816, 1.398, 15.633], [7.958, 9.875, 19.254], [2.063, 1.857, 20.779], [8.635, 5.253, 22.697], [7.253, 6.326, 19.4], [0.716, 3.525, 20.464], [2.001, 4.096, 14.129], [8.2, 4.29, 19.102], [2.939, 5.186, 22.757], [0.427, 3.397, 24.137], [6.123, 9.227, 20.033], [8.298, 8.552, 23.103], [9.811, 1.432, 24.424], [2.826, 8.551, 19.079], [9.897, 5.169, 20.808], [4.646, 0.973, 13.109], [7.295, 10.346, 23.1], [10.399, 7.218, 20.533], [9.832, 5.223, 24.477], [0.109, 9.574, 13.205], [5.312, 8.401, 22.319], [7.299, 6.929, 22.033], [2.417, 10.555, 19.199], [3.857, 6.776, 23.818], [4.223, 10.533, 23.004], [9.867, 3.276, 18.88], [9.879, 0.319, 18.858], [9.19, 1.673, 17.445], [3.56, 8.227, 20.811], [0.431, 7.622, 15.774], [0.603, 10.282, 24.03], [3.242, 5.818, 14.296], [7.441, 8.186, 17.626], [6.393, 4.292, 16.044], [1.648, 9.983, 9.692], [2.133, 3.303, 18.73], [4.056, 3.74, 15.788], [2.273, 3.19, 16.2], [5.357, 7.632, 16.716], [0.897, 2.232, 9.223], [2.132, 7.299, 13.287], [7.634, 0.302, 17.482], [4.586, 3.719, 19.662], [5.739, 9.331, 15.408], [10.133, 3.451, 9.727], [7.666, 3.768, 14.955], [2.664, 9.614, 15.659], [2.081, 1.758, 12.403], [4.209, 0.33, 15.674], [0.514, 2.588, 16.56], [0.69, 6.489, 17.25], [4.67, 1.488, 20.895], [5.396, 5.038, 17.403], [4.308, 9.135, 17.588], [6.137, 3.123, 12.821]]}, "run_times": ["melt and quench of 2 cells with the learned potential PET-MAD, 64 runs (168 atoms): 2,465 to 4,937 s each on 4 vCPUs (AMD EPYC, Intel Xeon).", "r²SCAN relaxation, 128 runs (168 atoms): 427 to 2,432 s each on 16 vCPUs (AMD EPYC, Intel Xeon).", "HSE06 single point, 4 runs (168 atoms): 837 to 1,033 s each on 16 vCPUs (AMD EPYC)."]}